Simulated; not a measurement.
{"formula": "Sr2Cu2Zn3", "space_group": "C2/m", "property": "orbital make-up of the electronic states", "method": {"name": "r²SCAN, with Löwdin's projections of the states", "program": "our DFT code", "known_error": "In our tests on 61 crystals, our DFT code and VASP agreed within 0.05 eV on a centre and 1 point on a share nine times in ten, but another choice of orbitals often changes a share by 10 to 60% of itself, and typically moves a centre by 0.1 eV, or by 0.3 for an early metal's d and 0.7 for a metal's p."}, "notes": ["Our DFT code projects the states on free atoms' orbitals, made orthogonal by Löwdin's method, and our own script averages over energy, so counts and shares are approximate.", "A shell's centre is the mean energy of the middle 80% of its filled states, over all its element's atoms, and its marks are the means around their 10% and 90% points. Its count includes its share of the bonds, so a formally empty shell has one too.", "In our tests against measurement (in arXiv:1505.05245 and arXiv:2007.11150), r²SCAN put the d states of Zn and Cd 1.6 to 3.2 eV too high.", "Energies are from the Fermi level, and states are counted down to −12 eV, or −17 for Zn 3d. A shell may have gaps between its marks, so its centre is a mean and needn't be a level. Weight in a distant band can pull a mark far out, and the centre too.", "Densities of states are of both spins, and are converged to about 5%, except beside narrow peaks and in dips. Those at the Fermi level are averaged over about 0.1 eV, so beside a steep edge they take in its tail.", "The empty d shell of Sr is projected on for the shares, and not for the counts.", "The d shell of Sr is wide enough to take in part of the neighbours' states, so its weight at the Fermi level can be too high."], "caution": "Some of these results are doubtful; see the notes after them.", "values": {"filled_shells": {"Cu 3d": {"electrons_per_atom": 9.8, "centre_eV": -3.18, "lower_mark_eV": -3.7, "upper_mark_eV": -2.7}, "Zn 3d": {"electrons_per_atom": 10.0, "centre_eV": -7.39, "lower_mark_eV": -7.7, "upper_mark_eV": -7.1}}, "states_at_the_fermi_level_per_eV_per_atom": 0.5, "mean_states_per_eV_per_atom_in_ranges_from_the_fermi_level": {"−1.5 to 0 eV": 0.4, "−0.3 to 0 eV": 0.5, "0 to 0.3 eV": 0.47, "0 to 1.5 eV": 0.5}, "shares_at_the_fermi_level_percent": {"Sr 4d": 46, "Cu 3d": 5, "Zn 3d": 1, "the rest": 49}, "states_at_the_fermi_level_per_eV_per_atom_of_its_element": {"Sr 4d": 0.81, "Cu 3d": 0.082, "Zn 3d": 0.008}}, "structure": {"cell": {"a": 11.123, "b": 4.098, "c": 7.48, "beta": 120.49}, "sites": [["Sr", "4i", 0.3675, 0, 0.2404], ["Cu", "4i", 0.3746, 0, 0.8031], ["Zn", "2a", 0, 0, 0], ["Zn", "4i", 0.1607, 0, 0.4261]], "relaxed_in": "r²SCAN", "starting_structure": "a calculated one from the Alexandria database"}, "ground_state": {"method": "r²SCAN", "program": "our DFT code", "energy_above_hull_meV_per_atom": 27, "magnetic_order": "none"}, "notes_on_the_results": {"notes": ["Within 1.5 eV of the Fermi level the density of states, per eV and atom and averaged over about 0.1 eV, is highest (0.64) at +0.85 eV. Within 1.5 eV of the Fermi level it is lowest (0.34) at −1.35 eV.", "The rest of the states lies in shells that aren't named, such as most elements' outer s, or in no orbital, as between the atoms. At the Fermi level it is so large that the named shells are a poor description. Most metals' empty p shells aren't projected on, so their neighbours' counts and shares take in part of that weight."]}, "run_times": {"this_property": ["Our DFT code, r²SCAN single point with density of states, 2 runs (7 atoms, 10×10×10 k-mesh, 18×18×18 k-mesh for the density of states): 61 to 69 s each on 16 vCPUs (AMD EPYC).", "Of these, the runs added for the analysis of the shells (methods run: r²SCAN) used 18 vCPU-minutes.", "Of these, the runs added for the analysis of the Fermi level (methods run: r²SCAN) used 16 vCPU-minutes.", "A calculation may also rest on runs that weren't added for it."]}}